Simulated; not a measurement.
{"formula": "MgPt2O6", "space_group": "P-31m", "property": "magnetic moments under pressure", "method": {"name": "r²SCAN, from cells of slightly less and more volume with the shape and atoms relaxed, at 0 K", "program": "dft", "known_error": "In our tests of r²SCAN on three strongly magnetic metals, the net moment's fall with pressure was within 12% of the measured one in two of them, but three times too small in YFe₂, and in 29 crystals whose d ln m/d ln V was 1 or more, another meta-GGA found no magnetic order in half, and typically differed by a factor of two in the rest."}, "notes": ["The values leave out spin–orbit coupling.", "The remaining notes are on the crystal's structure and ground state.", "Without a U, r²SCAN can turn an insulating oxide or halide with moments into a metal.", "r²SCAN can give a metal moments that are too large, or that the real one lacks, and can choose the wrong order."], "caution": "The crystal's structure or ground state is in some doubt; see the notes after the results.", "structure": {"cell": {"a": 5.145, "c": 4.316}, "sites": [["Mg", "1a", 0, 0, 0], ["Pt", "2d", "1/3", "2/3", 0.5], ["O", "6k", 0.3473, 0, 0.2578]], "relaxed_in": "r²SCAN", "starting_structure": "a calculated one from the Alexandria database"}, "values": {"log_moment_slope_with_log_volume": 0.03, "hydrostatic_bulk_modulus_GPa": 130}, "ground_state": {"method": "r²SCAN", "program": "dft", "energy_above_hull_meV_per_atom": 91, "magnetic_order": "ferromagnetic"}, "notes_on_the_results": {"notes": ["With 2% less and more volume (steps of 0.02 in ln V), and the shape and atoms relaxed, in the same magnetic order, the pressure changes by +2.76 and −2.44 GPa, which is a bulk modulus of 130 GPa. Each 1% of volume changes a by 0.14% and c by 0.71%.", "The integral of the spin density's size, which is 0.23 μB per atom, changes by −0.07% when squeezed and by +0.05% when stretched, so d ln m/d ln V is 0.03. The net moment doesn't change.", "The remaining notes are on the crystal's structure and ground state.", "The Pt ions lie on a symmetry axis and, by a rough count from the net moment, may have their d level partly filled, and no run started from a Jahn–Teller distortion that alternates from ion to ion. So r²SCAN could have missed a gap that needs such a distortion, or an order of the orbitals or charges.", "Spin–orbit coupling takes the ground state's density of states at the Fermi level from 0.26 to 0.38 per eV per atom."]}, "run_times": {"this_property": ["r²SCAN relaxation in a fixed cell, 5 runs (9 atoms, 1,200 k-points, spin-polarised): from 11 s (1 step) to 21 s (4 steps) on 16 vCPUs (AMD EPYC), summing to 82 s."]}}